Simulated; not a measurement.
{"formula": "Mg5Rh2", "space_group": "P6_3/mmc", "property": "orbital make-up of the electronic states", "method": {"name": "r²SCAN, with Löwdin's projections of the states", "program": "our DFT code", "known_error": "In our tests on 61 crystals, our DFT code and VASP agreed within 0.05 eV on a centre and 1 point on a share nine times in ten, but another choice of orbitals often changes a share by 10 to 60% of itself, and typically moves a centre by 0.1 eV, or by 0.3 for an early metal's d and 0.7 for a metal's p."}, "notes": ["Our DFT code projects the states on free atoms' orbitals, made orthogonal by Löwdin's method, and our own script averages over energy, so counts and shares are approximate.", "A shell's centre is the mean energy of the middle 80% of its filled states, over all its element's atoms, and its marks are the means around their 10% and 90% points. Its count includes its share of the bonds, so a formally empty shell has one too.", "Energies are from the Fermi level, and states are counted down to −12 eV. A shell may have gaps between its marks, so its centre is a mean and needn't be a level. Weight in a distant band can pull a mark far out, and the centre too.", "Densities of states are of both spins, and are converged to about 5%, except beside narrow peaks and in dips. Those at the Fermi level are averaged over about 0.1 eV, so beside a steep edge they take in its tail."], "caution": "Some of these results are doubtful; see the notes after them.", "values": {"filled_shells": {"Rh 4d": {"electrons_per_atom": 9.0, "centre_eV": -2.08, "lower_mark_eV": -3.2, "upper_mark_eV": -1.1}}, "states_at_the_fermi_level_per_eV_per_atom": 0.34, "mean_states_per_eV_per_atom_in_ranges_from_the_fermi_level": {"−1.5 to 0 eV": 0.58, "−0.3 to 0 eV": 0.32, "0 to 0.3 eV": 0.36, "0 to 1.5 eV": 0.37}, "shares_at_the_fermi_level_percent": {"Rh 4d": 28, "the rest": 72}, "states_at_the_fermi_level_per_eV_per_atom_of_its_element": {"Rh 4d": 0.33}}, "structure": {"cell": {"a": 8.567, "c": 7.968}, "sites": [["Mg", "2a", 0, 0, 0], ["Mg", "6h", 0.5405, 0.081, 0.25], ["Mg", "12k", 0.1911, 0.3822, 0.0643], ["Rh", "2c", "1/3", "2/3", 0.25], ["Rh", "6h", 0.8782, 0.7564, 0.25]], "relaxed_in": "r²SCAN", "starting_structure": "a measured one from the Crystallography Open Database"}, "ground_state": {"method": "r²SCAN", "program": "our DFT code", "energy_above_hull_meV_per_atom": 8, "magnetic_order": "none"}, "notes_on_the_results": {"notes": ["Within 1.5 eV of the Fermi level the density of states, per eV and atom and averaged over about 0.1 eV, is highest (1.39) at −1.35 eV. Within 1.5 eV of the Fermi level it is lowest (0.29) at +1.10 eV.", "The rest of the states lies in shells that aren't named, such as most elements' outer s, or in no orbital, as between the atoms. At the Fermi level it is so large that the named shells are a poor description. Most metals' empty p shells aren't projected on, so their neighbours' counts and shares take in part of that weight."]}, "run_times": {"this_property": ["Our DFT code, r²SCAN single point with density of states (28 atoms, 5×5×5 k-mesh, 9×9×9 k-mesh for the density of states): 45 s on 16 vCPUs (AMD EPYC)."]}}